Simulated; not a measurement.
{"formula": "NdCrOSe2", "space_group": "C2/m", "property": "plasma frequency and Fermi velocity", "method": {"name": "r²SCAN", "program": "Our DFT code and BoltzTraP2 26.3.1", "known_error": "In our tests on 28 metals, its plasma frequencies missed the measured ones by 13% in the median and were mostly too high, most of all in the magnets Fe and FeSn, at 1.7 and 2.6 times the measured."}, "notes": ["BoltzTraP2 interpolated the bands from 1113 irreducible k-points. The sums over the Fermi surface are at 300 K, without spin–orbit coupling. The plasma frequency is Drude's, unscreened. All electrons are taken to have one mean free path λ, which isn't calculated. Correlations that make electrons heavier are left out.", "These are the figures of the magnetic order that is given, and can change much with that order.", "The remaining notes are on the crystal's structure and ground state.", "Nd is calculated as trivalent, with its 4f electrons held in the core, so their moment and levels are left out. Its PAW file is pslibrary's, regenerated with an added f projector that was set by agreement with VASP.", "r²SCAN can give a metal moments that are too large, or that the real one lacks, and can choose the wrong order."], "caution": "Some of these results are doubtful; see the notes after them.", "structure": {"cell": {"a": 11.726, "b": 3.841, "c": 8.253, "beta": 90.38}, "sites": [["Nd", "4i", 0.2291, 0, 0.3052], ["Cr", "2a", 0, 0, 0], ["Cr", "2d", 0, 0.5, 0.5], ["O", "4i", 0.3354, 0, 0.5574], ["Se", "4i", 0.0469, 0, 0.699], ["Se", "4i", 0.3597, 0, 0.9707]], "relaxed_in": "r²SCAN", "starting_structure": "a calculated one from the Open Quantum Materials Database"}, "values": {"plasma_frequency_eV": 0.7, "rms_fermi_velocity_1e5_m_per_s": 2.15, "resistivity_times_mean_free_path_1e-16_ohm_m2": 277, "lowest_plasma_frequency_eV": 0.49, "highest_plasma_frequency_eV": 0.86, "resistivity_times_mean_free_path_along_best_axis_1e-16_ohm_m2": 233, "resistivity_times_mean_free_path_along_worst_axis_1e-16_ohm_m2": 350}, "ground_state": {"method": "r²SCAN", "program": "our DFT code", "energy_above_hull_meV_per_atom": 0, "magnetic_order_without_4f_moments": "antiferromagnetic", "kind_of_order_is_decided_in_this_method": false}, "notes_on_the_results": {"notes": ["The plasma frequency is 0.86 eV along b, 0.70 along a and 0.49 along c, with a root mean square of 0.70. On their own k-mesh, these sums have 0.075 states per eV and atom at the Fermi level.", "The resistivity times λ is 233 × 10⁻¹⁶ Ω m² along b, 273 along c and 350 along a, with a harmonic mean of 277.", "In this method it has few carriers, whose number rests on a slight overlap of the bands, so these figures are only rough.", "The remaining notes are on the crystal's structure and ground state.", "The magnetic order is undecided, since the lowest states are too close to rank with confidence.", "The ground state's bands, in r²SCAN, touch or overlap only slightly, and that functional can close a real gap."]}, "run_times": {"this_property": ["Our DFT code, r²SCAN single point with band energies, 9 runs (20 atoms, 270 k-points, spin-polarised): from 40 s (bands at 59 k-points) to 1.8 min (bands at 371 k-points) on 16 vCPUs (AMD EPYC), summing to 12 min.", "BoltzTraP2, band interpolation and Boltzmann transport, 4 runs (20 atoms, 4 bands): from 4 s (59 irreducible k-points) to 8 s (1,113 irreducible k-points) on 4 vCPUs (AMD EPYC), summing to 20 s.", "Together these used 3.2 vCPU-hours."]}}